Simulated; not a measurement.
{"formula": "Cs8AmO6", "space_group": "R-3", "property": "band gap", "method": {"name": "HSE06, without phonons or spin–orbit coupling", "program": "our DFT code", "known_error": "We have no test on such magnets, and in our tests on four magnetic dioxides of actinides HSE06 missed the measured gap by 0.3 eV on average."}, "notes": ["Whether the gap is direct is judged in the zone of the magnetic cell, which is twice as large as the crystal's primitive cell and folds its bands.", "With americium this gap may depend on the code: in our one test, of its diiodide, VASP's was 0.4 eV narrower than our DFT code's.", "HSE06 with spin–orbit coupling isn't set up here for magnets.", "Spin–orbit coupling, which is left out, splits a partly filled f shell, and may change this gap markedly.", "The remaining notes are on the crystal's structure and ground state.", "Nearly all the compounds of Am from which the hull is built are copies of like elements' compounds, so a missing competing phase is likelier than usual.", "A partly filled 5f shell has several states in r²SCAN, and a calculation can end in one that is up to 0.1 eV per atom above the lowest, with another gap and another ranking of the magnetic orders. In our tests against measurement, r²SCAN bound trivalent americium too weakly, by about 0.8 eV for each Am atom, and tetravalent by 0.4. So it can make americium divalent where it really isn't.", "r²SCAN puts the filled 5f levels of americium too high and the empty ones too low, so the real gap may be much wider than r²SCAN's, as it was by 1.5 to 2 eV in our tests of three dioxides.", "The ground state's two gaps alone don't show whether spin–orbit coupling has inverted the bands.", "r²SCAN+rVV10 can choose the wrong magnetic order, or give one to a crystal that really has none."], "caution": "The crystal's structure or ground state is in some doubt; see the notes after the results.", "structure": {"cell": {"a": 7.134, "c": 27.715}, "sites": [["Cs", "6c", 0, 0, 0.3333], ["Cs", "18f", 0.0082, 0.3324, 0.2285], ["Am", "3a", 0, 0, 0], ["O", "18f", 0.0017, 0.2517, 0.0514]], "relaxed_in": "r²SCAN+rVV10", "starting_structure": "a guess, made by putting other elements into another crystal's structure, with its cell estimated from like compounds, by learned potentials and a fit to DFT's volumes"}, "values": {"band_gap_eV": 1.63, "gap_type": "indirect", "least_direct_gap_eV": 1.75, "band_gap_with_spin_orbit_eV": null}, "ground_state": {"method": "r²SCAN+rVV10", "program": "our DFT code", "energy_above_hull_meV_per_atom": 37, "band_gap_eV": 0.46, "band_gap_with_spin_orbit_eV": 0.19, "magnetic_order": "antiferromagnetic", "kind_of_order_is_decided_in_this_method": false}, "notes_on_the_results": {"notes": ["The remaining notes are on the crystal's structure and ground state.", "The ground state's moments on americium are the spins alone, without the orbital moments that spin–orbit coupling brings. The real moments on americium, and their order, may be quite different, or they may vanish.", "The magnetic order is undecided, since the lowest states are too close to rank with confidence. The spins lie 7.1 Å or more apart and hardly couple, so they would be paramagnetic at all but the lowest temperatures."]}, "run_times": {"this_property": ["Our DFT code, HSE06 single point with band energies, 2 runs (30 atoms, 12 k-points, bands at 6 k-points, spin-polarised): 20 to 26 min each on 32 vCPUs (Intel Xeon).", "Our DFT code, PBEsol+U single point, 2 runs (30 atoms, 4 k-points, spin-polarised): 36 to 41 s each on 4 vCPUs (Intel Xeon).", "Our DFT code, PBEsol+U search for the lowest filling of the orbitals (30 atoms, 4 k-points, spin-polarised, light settings): 2.8 min on 4 vCPUs (Intel Xeon).", "Together these used 25 vCPU-hours."]}}